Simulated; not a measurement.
{"formula": "Sc2Ti2BiSb", "space_group": "I4mm", "property": "Mössbauer parameters", "of": {"nucleus": "121Sb"}, "method": {"name": "r²SCAN", "program": "dft", "known_error": "In our tests its isomer shifts missed 16 measured ones by 0.5 mm/s on average, and its quadrupole couplings missed 83 measured ones of various elements, three of them Sb's, by 10% in the median."}, "notes": ["The parameters are for atoms at rest. Velocities are for the γ ray of 37.13 keV. The coupling is eQVzz, for the ground level's tabulated quadrupole moment Q of −543 mb (Stone, IAEA, INDC(NDS)-0833, 2021).", "The hyperfine field rests on the calculated magnetic order, leaves out its orbital and dipolar parts, and isn't given as a value. At Sb in Pd₂MnSb it was 15% too large (Phys. Rev. C 13, OSTI 7362589).", "The isomer shift is against InSb, from the density at the nucleus by a straight line that is fitted to the measured shifts of 16 sites. In our tests that line put InSb itself at +0.47 mm/s, and not at zero. How well it ranks similar crystals hasn't been tested.", "Spin–orbit coupling is left out, which can move the gradients at and beside Bi and Sb. In our tests it moved some heavy elements' by next to nothing, and Bi's in Bi₂Se₃ by over half.", "The gradients are those of the magnetic state, whose order, uneven filling of the orbitals or slight distortion can give a site a gradient or an asymmetry that the structure's symmetry forbids.", "The remaining notes are on the crystal's structure and ground state.", "r²SCAN can give a metal moments that are too large, or that the real one lacks, and can choose the wrong order."], "caution": "The crystal's structure or ground state is in some doubt; see the notes after the results.", "structure": {"cell": {"a": 4.141, "c": 15.357}, "sites": [["Sc", "2a", 0, 0, 0], ["Sc", "2a", 0, 0, 0.3383], ["Ti", "4b", 0, 0.5, 0.1645], ["Bi", "2a", 0, 0, 0.8041], ["Sb", "2a", 0, 0, 0.5312]], "relaxed_in": "r²SCAN", "starting_structure": "a calculated one from the Open Quantum Materials Database"}, "values": {"sites": {"Sb": {"isomer_shift_mm_per_s": 2.18, "quadrupole_coupling_mm_per_s": 0.25, "Vzz_1e21_V_per_m2": -0.57, "asymmetry": 0.78, "Vzz_axis": "at right angles to c (towards a neighbouring Sc)", "contact_hyperfine_field_T": null}}}, "ground_state": {"method": "r²SCAN", "program": "dft", "energy_above_hull_meV_per_atom": 47, "magnetic_order": "antiferromagnetic"}, "notes_on_the_results": {"notes": ["At Sb the calculation gives a contact hyperfine field of zero.", "By Löwdin's projections, Sb's valence shell holds 1.54 s and 4.06 p electrons, of which the p orbital along the axis of Vzz holds 1.35 electrons, and the two across it 1.36 each on average. These counts move charge from anions to cations, so they compare only between sites with like neighbours, and to about 0.03 electron. In our tests an imbalance of under 0.2 electron followed the gradient poorly. In a few test crystals an s electron was worth about −19 mm/s of shift, and a p electron +1.", "The remaining notes are on the crystal's structure and ground state.", "In its magnetic order, a distortion strains the crystal by up to 0.3%, which is averaged out in the structure that is given."]}, "run_times": {"this_property": ["r²SCAN single point with electric field gradients, 2 runs (12 atoms, spin-polarised): 69 s (420 k-points) and 1.7 min (864 k-points) on 16 vCPUs (AMD EPYC).", "r²SCAN single point (12 atoms, 420 k-points, spin-polarised): 87 s on 16 vCPUs (AMD EPYC).", "Together these used 68 vCPU-minutes."]}}